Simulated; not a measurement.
{"formula": "Bi4CdS7", "space_group": "Cm", "property": "electric field gradients and quadrupole couplings", "method": {"name": "r²SCAN+rVV10", "program": "dft", "known_error": "In our tests on 74 crystals, 83 quadrupole couplings of various elements lay typically 10% from the measured ones, and within 25% four times in five, though small ones can be far off."}, "notes": ["The gradients are for atoms at rest. Vzz is the tensor's principal value of largest size. A coupling is the size of eQVzz/h, for the isotope's tabulated quadrupole moment Q (Stone, IAEA, INDC(NDS)-0833, 2021, and for Bi arXiv:2503.19488). A site's number counts its element's sites in the structure's order. The gradients are calculated with harder PAW data than usual, which can change the gradients at elements other than Bi by about a tenth.", "Spin–orbit coupling is left out, which can move the gradients at and beside Bi. In our tests it moved some heavy elements' by next to nothing, and Bi's in Bi₂Se₃ by over half.", "The remaining notes are on the crystal's structure and ground state.", "Without spin–orbit coupling, the gap in r²SCAN+rVV10 of a compound of Pb, Bi or Po can be far wider than the real one, as it is in PbTe and Bi₂Te₃.", "With spin–orbit coupling a gap in r²SCAN+rVV10 is usually too narrow, so it needn't be nearer the real one than the gap without."], "caution": "Some of these results are doubtful; see the notes after them.", "structure": {"cell": {"a": 13.098, "b": 3.982, "c": 11.919, "beta": 105.36}, "sites": [["Bi", "2a", 0, 0, 0], ["Bi", "2a", 0.1424, 0, 0.4301], ["Bi", "2a", 0.3084, 0, 0.1533], ["Bi", "2a", 0.6599, 0, 0.7474], ["Cd", "2a", 0.894, 0, 0.5678], ["S", "2a", 0.0261, 0, 0.7715], ["S", "2a", 0.2746, 0, 0.6399], ["S", "2a", 0.3455, 0, 0.9448], ["S", "2a", 0.531, 0, 0.5316], ["S", "2a", 0.6598, 0, 0.0376], ["S", "2a", 0.7612, 0, 0.3671], ["S", "2a", 0.9605, 0, 0.2133]], "relaxed_in": "r²SCAN+rVV10", "starting_structure": "a calculated one from the Alexandria database"}, "values": {"sites": {"Bi1": {"Vzz_1e21_V_per_m2": -4.35, "asymmetry": 0.68, "Vzz_axis": "at 28° to its shortest bond (to S)", "isotope": "209Bi", "quadrupole_coupling_size_MHz": 44.3, "highest_NQR_line_MHz": 7.11}, "Bi2": {"Vzz_1e21_V_per_m2": -16.5, "asymmetry": 0.24, "Vzz_axis": "at 13° to its shortest bond (to S)", "isotope": "209Bi", "quadrupole_coupling_size_MHz": 168, "highest_NQR_line_MHz": 27.9}, "Bi3": {"Vzz_1e21_V_per_m2": -16.3, "asymmetry": 0.05, "Vzz_axis": "at 19° to its shortest bond (to S)", "isotope": "209Bi", "quadrupole_coupling_size_MHz": 166, "highest_NQR_line_MHz": 27.7}, "Bi4": {"Vzz_1e21_V_per_m2": -18.1, "asymmetry": 0.48, "Vzz_axis": "at 29° to its shortest bond (to S)", "isotope": "209Bi", "quadrupole_coupling_size_MHz": 185, "highest_NQR_line_MHz": 30.2}, "Cd": {"Vzz_1e21_V_per_m2": -11.7, "asymmetry": 0.03}, "S1": {"Vzz_1e21_V_per_m2": -3.35, "asymmetry": 0.23, "isotope": "33S", "quadrupole_coupling_size_MHz": 5.63, "highest_NQR_line_MHz": 2.84}, "S2": {"Vzz_1e21_V_per_m2": 2.99, "asymmetry": 0.44, "isotope": "33S", "quadrupole_coupling_size_MHz": 5.02, "highest_NQR_line_MHz": 2.59}, "S3": {"Vzz_1e21_V_per_m2": 3.99, "asymmetry": 0.02, "isotope": "33S", "quadrupole_coupling_size_MHz": 6.69, "highest_NQR_line_MHz": 3.35}, "S4": {"Vzz_1e21_V_per_m2": 4.62, "asymmetry": 0.14, "isotope": "33S", "quadrupole_coupling_size_MHz": 7.75, "highest_NQR_line_MHz": 3.89}, "S5": {"Vzz_1e21_V_per_m2": -8.97, "asymmetry": 0.03, "isotope": "33S", "quadrupole_coupling_size_MHz": 15.1, "highest_NQR_line_MHz": 7.53}, "S6": {"Vzz_1e21_V_per_m2": -2.76, "asymmetry": 0.46, "isotope": "33S", "quadrupole_coupling_size_MHz": 4.62, "highest_NQR_line_MHz": 2.39}, "S7": {"Vzz_1e21_V_per_m2": 1.27, "asymmetry": 0.94, "isotope": "33S", "quadrupole_coupling_size_MHz": 2.14, "highest_NQR_line_MHz": 1.22}}}, "ground_state": {"method": "r²SCAN+rVV10", "program": "dft", "energy_above_hull_meV_per_atom": 15, "magnetic_order": "none"}, "notes_on_the_results": {"notes": ["By Löwdin's projections, Bi2's p orbital along the axis of Vzz holds 0.75 electrons, and the two across it 0.72 each on average; Bi3's p orbital along the axis of Vzz holds 0.76 electrons, and the two across it 0.71 each on average; Bi4's p orbital along the axis of Vzz holds 0.75 electrons, and the two across it 0.70 each on average. These counts move charge from anions to cations, so they compare only between sites with like neighbours, and to about 0.03 electron. In our tests an imbalance of under 0.2 electron followed the gradient poorly.", "Where the asymmetry is near 1, Vzz's sign and axis say little."]}, "run_times": {"this_property": ["r²SCAN+rVV10 single point with electric field gradients (12 atoms, 120 k-points, 800 eV cutoff): 27 s on 16 vCPUs (AMD EPYC).", "r²SCAN+rVV10 single point (12 atoms, 120 k-points): 15 s on 16 vCPUs (Intel Xeon).", "Together these used 11 vCPU-minutes."]}}